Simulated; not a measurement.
{"formula": "Ta2Nb3Fe", "space_group": "Cmmm", "property": "magnetic ground state among collinear orders", "method": {"name": "r²SCAN", "program": "dft", "known_error": "On metals of V to Ni other than oxides and halides in our tests, it told rightly whether a magnet has a net moment or is an antiferromagnet in 82 of 96, made strong magnets' net moments 14% too large on average, and gave moments to 13 of 22 that have no magnetic order. Its competing phases and elements may have used any of our builds. Put on one zero, their energies agreed within 0.13 meV per atom in nine of ten, but about one magnetic run in fifty ended in another state."}, "notes": ["The moments are spins alone, and a site's is that within a sphere whose radius is about 0.4 of its atom's shortest bond.", "A label such as Nb1 counts that element's sites, in the structure's order.", "The values with spin–orbit coupling rest on a further run, with no atom moved and the spins started along c. All the others leave it out.", "r²SCAN puts the magnetic metals Cr, Fe and Co too low in energy beside many of their compounds, so one that has been made can seem unstable, most of all where that element is among its competing phases.", "Plain r²SCAN's moments in the antiferromagnetic metals that we tested were about right where the measured ones are large, but 1 to 2 μB too high where those are about 2 μB or less. Plain r²SCAN also gives moments, small or large, to many metals that have no magnetic order."], "caution": "Some of these results are doubtful; see the notes after them.", "structure": {"cell": {"a": 4.666, "b": 13.311, "c": 3.256}, "sites": [["Ta", "4i", 0, 0.3397, 0], ["Nb", "2a", 0, 0, 0], ["Nb", "4j", 0, 0.1641, 0.5], ["Fe", "2c", 0.5, 0, 0.5]], "relaxed_in": "r²SCAN", "starting_structure": "a calculated one from the Alexandria database"}, "values": {"magnetic_order": "antiferromagnetic", "kind_of_order_is_decided_in_this_method": true, "net_moment_μB_per_formula_unit": 0.0, "site_moments_μB": {"Ta": [0.15, -0.15], "Nb1": [0.31, -0.31], "Nb2": [0.05, -0.05], "Fe": [2.01, -2.01]}, "with_spin_orbit": {"sizes_of_spin_moments_μB": {"Nb": {"from": 0.05, "to": 0.29}, "Fe": 1.99}}, "without_it_on_the_same_k_points": {"sizes_of_spin_moments_μB": {"Nb": {"from": 0.05, "to": 0.29}, "Fe": 1.99}}, "list_of_orders": [{"order": "the ground state's order (spins opposed in none of the Fe–Fe pairs at 3.23 Å, none at 4.70 Å and all at 7.06 Å)", "energy_meV_per_magnetic_atom": -18.6}, {"order": "spins opposed in none of the Fe–Fe pairs at 3.23 Å, all at 4.70 Å and half at 7.06 Å", "energy_meV_per_magnetic_atom": -2.8}, {"order": "parallel spins", "energy_meV_per_magnetic_atom": 0}, {"order": "spins opposed in half of the Fe–Fe pairs at 3.23 Å, all at 4.70 Å and half at 7.06 Å", "energy_meV_per_magnetic_atom": 45}, {"order": "spins opposed in all of the Fe–Fe pairs at 3.23 Å, all at 4.70 Å and half at 7.06 Å", "energy_meV_per_magnetic_atom": 65}]}, "ground_state": {"method": "r²SCAN", "program": "dft", "energy_above_hull_meV_per_atom": 74}, "notes_on_the_results": {"notes": ["By their coarse meshes of k-points, the list's energies can be several meV off.", "Spins are parallel out to 6.51 Å, and opposed in all of the Fe–Fe pairs at 7.05 Å and in all at 7.77 Å. The spins form alternating (010) layers, 6.7 Å apart.", "This is the lowest state found from 13 collinear starts. The list's distances and energies, per Fe, are from rougher runs with fewer k-points, on the structure relaxed from parallel spins. With the two compared states relaxed and with the full k-points, this state lies 23 meV per Fe below parallel spins. The list leaves out further states, from +57 up."]}}